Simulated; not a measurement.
{"formula": "Ba2Sr(BO3)2", "space_group": "C2/m", "property": "lattice thermal conductivity", "of": {"temperature_K": 600}, "method": {"name": "the phonons' Boltzmann equation with three-phonon, four-phonon and isotope scattering, and wave-like tunnelling between branches, on forces from r²SCAN", "program": "The DFT code, phono3py 4.13 and FourPhonon 1.3, with our own scripts for the force constants", "known_error": "In our tests near 300 K, some in PBEsol, crystals that were too anharmonic for this method or had imaginary modes came out at 0.3 to 4 times the measured value."}, "notes": ["The crystal is taken as perfectly ordered, and any mixing of its elements on one kind of site, as in a solid solution, would usually lower the conductivity, and greatly if their masses differ widely.", "An element's sites are numbered in the order in which the structure lists them.", "Wavevectors q are in the reciprocal axes of the conventional cell.", "The remaining notes are on the crystal's structure and ground state.", "The gap in r²SCAN is typically 20 to 30% too narrow, by our tests."], "caution": "Some of these results are doubtful; see the notes after them.", "structure": {"cell": {"a": 9.827, "b": 5.492, "c": 6.896, "beta": 119.61}, "sites": [["Ba", "4i", 0.2063, 0, 0.683], ["Sr", "2a", 0, 0, 0], ["B", "4i", 0.4485, 0, 0.2555], ["O", "4i", 0.2882, 0, 0.1666], ["O", "8j", 0.0303, 0.2825, 0.2946]], "relaxed_in": "r²SCAN", "starting_structure": "a calculated one, made by putting other elements into a structure from the Materials Project or the Crystallography Open Database and relaxing it with the learned potential PET-OMat"}, "values": {"conductivity_W_per_m_K": null}, "ground_state": {"method": "r²SCAN", "program": "dft", "energy_above_hull_meV_per_atom": 0, "magnetic_order": "none"}, "notes_on_the_results": {"notes": ["The conductivity isn't settled, since at 600 K the calculated widths of its phonons are on average 9.8% of their frequencies, and we trust this perturbation theory only up to 8%. Without four-phonon scattering, whose calculated rates are unsure once they are so high, the mean width would be 6.3%. The fitted force constants give no imaginary phonon.", "The solution itself came to 1.12 W/(m K), as a mean over directions. That and the figures below may be far off, and count as no values. In our tests, crystals that were too anharmonic mostly came out at 0.4 to 0.9 times their measured conductivities, but CuI at 4 times. The force constants were fitted to the forces in 128 randomly displaced supercells, with Born charges found by perturbation theory with r²SCAN.", "By direction, the solution came to 1.37 W/(m K) along a, 1.07 along b and 0.89 along c, and its principal values are 0.87, 1.07 and 1.42. The lowest lies 12° from c.", "The heat capacity is 2.47 MJ/(m³ K). In displacements as large as classical thermal motion's, the cubic forces are 20% of the harmonic ones. The strongest bonds set that figure, which says little of a loosely held atom. Over all the modes, most of which carry little heat, the phonons' widths are on average 9.8% of their frequencies, and would be 6.3% without four-phonon scattering. Four-phonon collisions make 23% of the scattering of those that carry the heat.", "Half of the heat is carried by phonons below 46 cm⁻¹, and nine tenths below 209, in a spectrum that reaches 1323 and whose widest gap runs from 919 to 1178. Half is carried by free paths of over 8.5 nm, in modes that hold 0.51% of the heat capacity. Half is carried by phonons that are faster than 2.5 km/s, and half by those that live longer than 2.6 ps. These medians follow whichever modes still carry the heat, so more scattering can raise them.", "By frequency, in steps of 50 cm⁻¹ from zero, the shares of the heat are 58, 21, 7, 4, 3 and 3%, with 5% above 300. By branch, counted from the lowest at each wavevector, the first 6 carry 22, 31, 19, 3, 3 and 2%, and the other 27 together 18%.", "These are the 8 modes with the largest shares of the heat on this mesh of 770 wavevectors, each with its number of equivalent wavevectors, its frequency, speed and lifetime, and their joint share: branch 2 at q = (0, 0, 1/7), ×2, 21 cm⁻¹, 3.5 km/s, 31 ps, 7.2%; branch 3 at q = (1/5, 0, −1/7), ×2, 41 cm⁻¹, 5.4 km/s, 5.1 ps, 2.8%; branch 3 at q = (0, 1/11, 0), ×2, 32 cm⁻¹, 5.7 km/s, 6.8 ps, 2.8%; branch 3 at q = (0, 1/11, 1/7), ×4, 44 cm⁻¹, 4.6 km/s, 3.3 ps, 2.1%; branch 3 at q = (1/5, 0, 0), ×2, 49 cm⁻¹, 6.1 km/s, 3.0 ps, 2.0%; branch 3 at q = (1/5, 1/11, 0), ×4, 54 cm⁻¹, 5.4 km/s, 2.3 ps, 2.0%; branch 2 at q = (0, 1/11, 1/7), ×4, 26 cm⁻¹, 2.7 km/s, 9.2 ps, 1.9%; branch 2 at q = (1/5, 1/11, 0), ×4, 33 cm⁻¹, 3.5 km/s, 5.4 ps, 1.9%. The modes nearest Γ also stand for the longer waves that the mesh misses, so their shares, and those of the lowest frequencies, depend on the mesh. The four-phonon rates are sampled at random, so the lifetime and share of a mode that is scattered mostly that way can be far off.", "It would be 22% higher without four-phonon scattering, 1% higher with one isotope of each element, and the same by relaxation times, which treat every collision as resisting the flow. Tunnelling between modes gives 35% of it, or 0.39 W/(m K), which is left out of the shares of the heat above. Our own correction for the longest sound waves, which phono3py's mesh samples poorly, gives 11% of the conductivity. In grains of 100 nm, whose walls scatter every phonon, it is 1.01 W/(m K), or 90% as much. That includes 0.39 W/(m K) of tunnelling, which was calculated again with the walls' scattering added to the modes' widths. Of the heat in those grains, tunnelling aside, half is carried below 49 cm⁻¹ and nine tenths below 240, and the lowest three branches carry 68%. With tunnelling, the conductivity within such a grain is 1.23 W/(m K) along a, 0.99 along b and 0.82 along c. Tunnelling isn't calculated again for the mean values without four-phonon scattering and with one isotope of each element, but is held at 0.39 W/(m K).", "By the fitted force constants, the lowest optical mode at Γ is 80 cm⁻¹, moving the atoms mostly along c, with 88% of its kinetic energy on Ba and 11% on O; and the lowest mode of the waves that double the cell, at q = (1/2, 1/2, 0), is 43 cm⁻¹, moving the atoms mostly along c, with 67% of its kinetic energy on Ba, 19% on Sr and 14% on O (13% on O2). A mode can be low because its atoms are heavy, so these shares needn't show which atom is held most loosely.", "At 600 K its phonons are strongly damped. Heat then also shifts their frequencies, which is left out, and can change the value by a third or more.", "A separate calculation of its harmonic spectrum, by frozen waves, found no imaginary mode at its own wavevectors."]}, "run_times": {"this_property": ["Drawing of randomly displaced supercells: 2 s on 4 vCPUs (Intel Xeon).", "r²SCAN single point, 84 runs: from 12 s (33 atoms, 2×2×2 k-mesh) to 26 s (44 atoms, 2×2×2 k-mesh) on 4 vCPUs (AMD EPYC), summing to 26 min.", "r²SCAN single point, 48 runs (55 atoms): from 6 s (6 k-points) to 13 s (2×2×2 k-mesh) on 16 vCPUs (AMD EPYC), summing to 6.8 min.", "r²SCAN DFPT permittivity and Born charges with their ground state (11 atoms, 60 k-points, further k-points of its own for the field's response): 10 s on 16 vCPUs (AMD EPYC).", "phono3py and FourPhonon, phonon Boltzmann transport with three-phonon scattering and randomly sampled four-phonon processes, after a fit of force constants to given forces (11 atoms, 770 three-phonon q-points): 5.3 min on 16 vCPUs (AMD EPYC).", "Together these used 5.0 vCPU-hours."]}}